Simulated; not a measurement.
{"formula": "CoFeGe2O6", "space_group": "C2/c", "property": "magnetic ground state among collinear orders", "method": {"name": "r²SCAN+U (U = 2.3 eV on Co and 2.5 eV on Fe)", "program": "dft", "known_error": "On oxides and halides with a U in our tests, it told rightly whether a magnet has a net moment or is an antiferromagnet in 158 of 184, missed measured ordered moments by 0.3 μB on average, and gave an order to 10 of 11 that really have none. Its competing phases and elements may have used any of our builds. Put on one zero, their energies agreed within 0.13 meV per atom in nine of ten, but about one magnetic run in fifty ended in another state."}, "notes": ["The moments are spins alone, and a site's is that within a sphere whose radius is about 0.4 of its atom's shortest bond.", "A label such as O1 counts that element's sites, in the structure's order.", "In our tests on oxides, the gap in r²SCAN with a U missed measured ones by 0.5 eV on average, and was about as often too wide as too narrow."], "caution": "Some of these results are doubtful; see the notes after them.", "values": {"magnetic_order": "antiferromagnetic", "kind_of_order_is_decided_in_this_method": true, "net_moment_μB_per_formula_unit": 0.0, "site_moments_μB": {"Co": [2.6, -2.6], "Fe": [3.47, -3.47], "O1": [0.06, -0.06], "O2": [0.07, -0.07]}, "list_of_orders": [{"order": "the ground state's order (spins opposed in none of the Fe–Fe pairs at 3.07 Å, none of the Co–Fe pairs at 3.07 Å, none of the Co–Co pairs at 4.91 Å and all of the Co–Fe pairs at 5.01 Å)", "energy_meV_per_magnetic_atom": -3.5}, {"order": "spins opposed in none of the Fe–Fe pairs at 3.07 Å, none of the Co–Fe pairs at 3.07 Å, all of the Co–Co pairs at 4.91 Å and half of the Co–Fe pairs at 5.01 Å", "energy_meV_per_magnetic_atom": -2.5}, {"order": "spins opposed in none of the Fe–Fe pairs at 3.07 Å, half of the Co–Fe pairs at 3.07 Å, all of the Co–Co pairs at 4.91 Å and half of the Co–Fe pairs at 5.01 Å", "energy_meV_per_magnetic_atom": -0.3}, {"order": "parallel spins", "energy_meV_per_magnetic_atom": 0}, {"order": "Co opposed to Fe (spins opposed in none of the Fe–Fe pairs at 3.07 Å, all of the Co–Fe pairs at 3.07 Å, none of the Co–Co pairs at 4.91 Å and all of the Co–Fe pairs at 5.01 Å)", "energy_meV_per_magnetic_atom": 0.5}, {"order": "spins opposed in all of the Fe–Fe pairs at 3.07 Å, none of the Co–Fe pairs at 3.07 Å, all of the Co–Co pairs at 4.91 Å and none of the Co–Fe pairs at 5.01 Å", "energy_meV_per_magnetic_atom": 1.3}]}, "structure": {"cell": {"a": 9.689, "b": 9.121, "c": 5.178, "beta": 100.49}, "sites": [["Co", "4e", 0, 0.2286, 0.25], ["Fe", "4e", 0, 0.5904, 0.25], ["Ge", "8f", 0.1976, 0.0937, 0.7855], ["O", "8f", 0.1156, 0.2413, 0.6168], ["O", "8f", 0.1194, 0.4071, 0.1411], ["O", "8f", 0.1393, 0.0671, 0.0937]], "relaxed_in": "r²SCAN+U (U = 2.3 eV on Co and 2.5 eV on Fe)", "starting_structure": "a calculated one from the Alexandria database"}, "ground_state": {"method": "r²SCAN+U", "program": "dft", "energy_above_hull_meV_per_atom": 14}, "notes_on_the_results": {"notes": ["By their coarse meshes of k-points, the list's energies can be several meV off.", "Spins are parallel out to 4.91 Å, and opposed in all of the Co–Fe pairs at 5.01 Å and in all of the Co–Co pairs at 5.07 Å. The spins form alternating (100) layers, 4.8 Å apart.", "This is the lowest state found from 23 collinear starts. The list's distances and energies, per Co or Fe atom, are from rougher runs with fewer k-points, on the structure relaxed from parallel spins. With the full k-points, and relaxed only where that promised a gain, this state lies 3.5 meV per Co or Fe atom below parallel spins. Relaxing this order promised next to no gain, so its structure is the one to which the parallel start relaxed. The list leaves out further states, from +0.5 up.", "The electrons with a U may settle in several states, and this is the lowest that a search found in this cell."]}}